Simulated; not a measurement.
{"formula": "BaRuTeO6", "space_group": "P312", "property": "refractive index and optical absorption", "method": {"name": "r²SCAN by independent particles, moved to HSE06's gap, without excitons, local fields, phonons or spin–orbit coupling", "program": "dft", "known_error": "We have no test on magnets, and in our tests on 54 other crystals with direct gaps over 1.2 eV, it missed the refractive index measured below the gap by 3% on average."}, "notes": ["Spin–orbit coupling, which is left out, may change the gap and this spectrum.", "The onsets share the error of HSE06's gap. In our one test on a magnet of a 4d or 5d metal HSE06's gap was about 2 eV wider than the measured one, and in 44 magnetic insulators of 3d metals it missed by 0.7 eV on average.", "The remaining notes are on the crystal's structure and ground state.", "The magnetic orders were compared without spin–orbit coupling, which is strong on Ru, and can change which is lowest.", "r²SCAN can choose the wrong magnetic order, or give one to a crystal that really has none."], "caution": "Some of these results are doubtful; see the notes after them.", "values": {"refractive_index_at_long_wavelengths": 2.07, "electronic_permittivity": 4.3, "refractive_index_at_589_nm": 2.51, "refractive_index_at_589_nm_by_polarisation": {"across c": 2.75, "along c": 1.96}, "birefringence_at_long_wavelengths": 0.237, "birefringence_at_589_nm": 0.79, "abbe_number": null, "onset_of_direct_absorption_at_1_per_μm_eV": 2.18, "onset_above_band_gap_eV": 0.03, "onset_of_direct_absorption_at_10_per_μm_eV": 2.19, "direct_absorption_at_589_nm_per_μm": 0, "efficiency_of_an_ideal_solar_cell_0.5_μm_thick_by_direct_absorption_percent": 17.7}, "structure": {"cell": {"a": 5.273, "c": 5.759}, "sites": [["Ba", "1a", 0, 0, 0], ["Ru", "1d", "1/3", "2/3", 0.5], ["Te", "1f", "2/3", "1/3", 0.5], ["O", "6l", 0.3905, 0.0066, 0.6917]], "relaxed_in": "r²SCAN", "starting_structure": "a calculated one, made by putting other elements into a structure from the Materials Project or the Crystallography Open Database and relaxing it with the learned potential PET-OMat"}, "ground_state": {"method": "r²SCAN", "program": "dft", "energy_above_hull_meV_per_atom": 0, "magnetic_order": "antiferromagnetic", "kind_of_order_is_decided_in_this_method": false}, "notes_on_the_results": {"notes": ["Every transition is moved up by 1.49 eV, which makes the least direct gap 2.18 eV, as in HSE06. The band gap in HSE06 is 2.16 eV, and without phonons nothing is absorbed between the two.", "The transition across r²SCAN's least direct gap is weak: its Kane energy 2|p|²/m is 0.11 eV, as a mean over polarisations (0.16 across c and 0.00 along c). No transition at that point up to 3.0 eV higher has a mean Kane energy of 1 eV. But absorption is strong just above that gap, so the transition across the least direct gap doesn't describe the edge.", "Some polarisation reaches 1 per μm at 2.18 eV, and at 2.92 eV all of them do, a spread of 0.73 eV. By axis, it is first reached at 2.18 eV across c and 2.92 eV along c.", "Up to 9 eV, the mean ε₂, smoothed, has peaks of 2.9 at 2.3 eV, 3.7 at 5.4 eV and 5.8 at 7.6 eV.", "The mean index doesn't rise from 656 nm to 486, where it is 2.27 and 1.83, so it has no Abbe number.", "Sunlight (AM1.5G) offers 11.4 mA/cm² above the band gap of 2.16 eV, of which a film 500 nm thick on a mirror, with no reflection at its front, absorbs 10.3. With only the radiative loss of a perfect absorber with that gap, a film's efficiency would be 17.7%. That is as uncertain as the absorption near the edge.", "The shift exceeds the gap that it corrects, so the strength of the absorption near the edge is uncertain. Where that absorption is strong, the index is uncertain too, even at long wavelengths. In a magnet one shift for all transitions is crude, and those within an ion's own shell, which colour many such crystals, are missing. If p, d or f levels of Te form a band edge, spin–orbit coupling mixes them, which can brighten a weak or forbidden transition, though not one that parity forbids, and can shrink the spread between polarisations.", "The remaining notes are on the crystal's structure and ground state.", "The magnetic order is undecided, since the lowest states are too close to rank with confidence.", "The gap depends on the order: in r²SCAN and on the same k-points, another state, with a net moment of 2.0 μB per formula unit, has a gap that is 0.09 eV narrower.", "Without a U, the gap in r²SCAN of a compound with moments on an open d shell can be several times too narrow."]}, "run_times": {"this_property": ["HSE06 single point with band energies (18 atoms, 32 k-points, bands at 3 k-points, spin-polarised): 47 s on 16 vCPUs (AMD EPYC).", "r²SCAN single point with independent-particle optics, 2 runs (18 atoms, 196 k-points, spin-polarised): 22 s (1 k-point for the optics, 44 empty bands) and 7.3 min (78 empty bands) on 16 vCPUs (AMD EPYC).", "Together these used 2.3 vCPU-hours."]}}